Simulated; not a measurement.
{"formula": "ScCl3", "space_group": "R-3", "property": "Seebeck coefficient against doping and temperature", "of": {"carriers": "electrons"}, "method": {"name": "Boltzmann equation at a constant relaxation time, on r²SCAN's bands with spin–orbit coupling and without rVV10", "program": "The DFT code and BoltzTraP2 26.3.1", "known_error": "In our only tests with gaps over 1 eV in r²SCAN, on three oxides and TiCoSb, whose gaps reach 2.2 eV, it fell short of all 14 measured coefficients, typically by a third."}, "notes": ["BoltzTraP2 interpolated the bands from 130 k-points that symmetry leaves distinct, and misses further points near the edges by about 1 meV.", "Each mass is that of one parabolic band with as many electrons and the same conductivity or Seebeck coefficient.", "The values without an axis are for grains of all orientations side by side.", "While one sign of carrier conducts, the coefficient depends on how the relaxation time changes with energy, and not on its length. The second set of values has scattering in proportion to the density of states, which in doped crystals missed measurements by more, nearly always falling short, and sometimes had the wrong sign.", "Doping only moves the Fermi level in the static crystal's bands, which is crude at 10²¹ per cm³. Phonon drag and polarons are left out, and whether the crystal can be so doped or so heated isn't calculated.", "The remaining notes are on the crystal's structure and ground state.", "The gap of a halide in r²SCAN+rVV10 is typically 25 to 35% too narrow, by our tests."], "caution": "Some of these results are doubtful; see the notes after them.", "structure": {"cell": {"a": 6.346, "c": 17.579}, "sites": [["Sc", "6c", 0, 0, 0.1665], ["Cl", "18f", -0.0005, 0.3555, 0.5803]], "relaxed_in": "r²SCAN+rVV10", "starting_structure": "a measured one from the Crystallography Open Database"}, "values": {"net_doping_per_cm3": [1e+18, 1e+19, 1e+20, 1e+21], "seebeck_coefficient_microvolt_per_K": {"300 K": [-808, -610, -411, -213], "600 K": [-848, -649, -451, -250], "900 K": [-863, -664, -466, -265]}, "seebeck_coefficient_with_scattering_by_density_of_states_microvolt_per_K": {"300 K": [-799, -600, -402, -208], "600 K": [-862, -663, -465, -267], "900 K": [-885, -687, -488, -289]}, "seebeck_coefficient_by_axis_microvolt_per_K": {"a": {"300 K": [-810, -612, -413, -215], "600 K": [-849, -650, -452, -252], "900 K": [-863, -665, -466, -266]}, "c": {"300 K": [-774, -575, -377, -178], "600 K": [-823, -624, -426, -226], "900 K": [-847, -648, -450, -250]}}, "conductivity_over_relaxation_time_1e18_per_ohm_m_s": {"300 K": [0.0052, 0.052, 0.51, 4.9], "600 K": [0.004, 0.04, 0.4, 3.9], "900 K": [0.0033, 0.033, 0.33, 3.2]}, "conductivity_over_relaxation_time_by_axis_1e18_per_ohm_m_s": {"a": {"300 K": [0.0073, 0.073, 0.73, 7.1], "600 K": [0.0058, 0.058, 0.58, 5.6], "900 K": [0.0047, 0.047, 0.47, 4.6]}, "c": {"300 K": [0.0008, 0.008, 0.079, 0.7], "600 K": [0.00049, 0.0049, 0.048, 0.45], "900 K": [0.00036, 0.0036, 0.036, 0.34]}}, "fermi_level_above_the_conduction_band_bottom_eV": {"300 K": [-0.19, -0.13, -0.07, -0.01], "600 K": [-0.43, -0.31, -0.19, -0.06], "900 K": [-0.67, -0.49, -0.31, -0.13]}, "conductivity_mass_in_electron_masses": {"300 K": [5.5, 5.5, 5.5, 5.7], "600 K": [7.0, 7.0, 7.0, 7.3], "900 K": [8.6, 8.6, 8.6, 8.9]}, "seebeck_mass_in_electron_masses": {"300 K": [11, 11, 11, 11], "600 K": [7.8, 7.8, 7.7, 7.3], "900 K": [5.8, 5.8, 5.8, 5.5]}, "highest_power_factor_over_relaxation_time_1e10_W_per_m_K2_s": {"300 K": 22, "600 K": 24, "900 K": 22}, "doping_at_that_power_factor_per_cm3": {"300 K": 1e+21, "600 K": 1e+21, "900 K": 1e+21}, "seebeck_coefficient_at_that_power_factor_microvolt_per_K": {"300 K": -213, "600 K": -250, "900 K": -265}, "gap_of_these_bands_eV": 4.08}, "ground_state": {"method": "r²SCAN+rVV10", "program": "dft", "energy_above_hull_meV_per_atom": 0, "magnetic_order": "none"}, "notes_on_the_results": {"notes": ["The electrons are so heavy that they may hop rather than move in bands, which the calculation assumes.", "The bands have a gap of 4.08 eV, against a gap of 4.10 eV without spin–orbit coupling.", "Within 0.3 eV of their bottom, the conduction bands have minima at the zone-boundary point k = (0.5, 0, 0.5) (3 valleys) and at a point near k = (0.36, 0.25, 0.32) (2 valleys, 0.05 eV higher). Here k is in the reciprocal axes of the conventional cell. Valleys with a barrier of under 15 meV between them count as one.", "The highest power factor is sought among the dopings of 10¹⁷ to 10²¹ per cm³ that give the coefficient the carriers' own sign, and leave the Fermi level within 0.5 eV of the gap. At 300, 600 and 900 K it is still rising at one of those limits."]}, "run_times": {"this_property": ["r²SCAN single point, 2 runs (8 atoms): 5 s (4×4×4 k-mesh) and 7 s (6×6×6 k-mesh) on 4 vCPUs (AMD EPYC).", "r²SCAN single point with band energies, 3 runs (8 atoms, 4×4×4 k-mesh): from 6 s (bands at 15 k-points) to 11 s (bands at 72 k-points) on 4 vCPUs (AMD EPYC), summing to 27 s.", "r²SCAN+SOC single point with band energies, 2 runs (8 atoms, 4×4×4 k-mesh): 9 s (bands at 40 k-points) and 16 s (bands at 127 k-points) on 16 vCPUs (AMD EPYC).", "r²SCAN+SOC single point with band energies (8 atoms, 4×4×4 k-mesh, bands at 3 k-points): 15 s on 4 vCPUs (Intel Xeon).", "BoltzTraP2, band interpolation and Boltzmann transport (8 atoms, 14 bands, 130 irreducible k-points): 8 s on 4 vCPUs (Intel Xeon).", "BoltzTraP2, band interpolation and search for valleys (8 atoms, 14 bands, 130 irreducible k-points): 3 s on 4 vCPUs (Intel Xeon).", "Together these used 11 vCPU-minutes."]}}